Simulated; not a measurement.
{"formula": "SrLuCuSe3", "space_group": "Cmcm", "property": "large polarons", "method": {"name": "r²SCAN, by Fröhlich's model and Feynman's solution of it, from the band masses, the Born charges and the vibrations at Γ", "program": "dft", "known_error": "In our tests on six simple semiconductors and halides, the electrons' coupling lay within 20% of the value that follows from measurements in five (listed by Devreese, arXiv:cond-mat/0004497) and was half of it in CuCl (whose measured phonon we took from memory), and holes, edges of d or f bands and compounds of Pb, Bi or Po weren't tested."}, "notes": ["Spin–orbit coupling is left out. Where an edge is made of the levels of Se, other than s levels, it can change that carrier's mass severalfold, and the other values change with the mass.", "Masses are in electron masses, at the polar phonons' energy from each band edge, and α is the Fröhlich coupling. The model leaves out short-range forces, which can trap a carrier whatever its α.", "Here k is in the reciprocal vectors of the cell that is given.", "The remaining notes are on the crystal's structure and ground state.", "r²SCAN puts Cu's and Ag's filled d levels too high, so such a compound's gap is typically 0.6 to 1.1 eV too narrow, and can close."], "caution": "Some of these results are doubtful; see the notes after them.", "values": {"electron_frohlich_coupling": 1.63, "electron_polaron_binding_meV": 37, "electron_polaron_mass_m_e": 0.78, "hole_frohlich_coupling": 1.71, "hole_polaron_binding_meV": 39, "hole_polaron_mass_m_e": 0.83, "mean_longitudinal_polar_phonon_meV": 22}, "structure": {"cell": {"a": 4.045, "b": 13.523, "c": 10.428}, "sites": [["Sr", "4c", 0, 0.2486, 0.25], ["Lu", "4a", 0, 0, 0], ["Cu", "4c", 0, 0.5288, 0.25], ["Se", "4c", 0, 0.923, 0.25], ["Se", "8f", 0, 0.3633, 0.563]], "relaxed_in": "r²SCAN", "starting_structure": "a calculated one from the Materials Project"}, "ground_state": {"method": "r²SCAN", "program": "dft", "energy_above_hull_meV_per_atom": 0, "magnetic_order": "none"}, "notes_on_the_results": {"notes": ["ε∞ is 6.74 and ε₀ is 15.4, and 1/ε∞ − 1/ε₀, as a mean over directions, is 0.0828. The longitudinal polar modes that screen most lie between 16 and 25 meV.", "Electrons, at the zone-boundary point k = (0, 1, 0): the conductivity mass is 0.56, and α uses ⟨√m⟩² = 0.61. Summed over the polar modes, α is 1.63, and with a mean phonon of 22 meV the length √(ħ/2mω) is 16.9 Å. The polaron is bound by 36.7 meV, and its mass is 0.78.", "Holes, at Γ: the conductivity mass is 0.54, and α uses ⟨√m⟩² = 0.66. Summed over the polar modes, α is 1.71, and with a mean phonon of 22 meV the length √(ħ/2mω) is 16.2 Å. The polaron is bound by 38.5 meV, and its mass is 0.83. With the band's anisotropy, the coupling is taken to add to the polaron's mass as α = 2.18 would in a round band. By direction and band, the masses run from about 0.22 to 1.4 or more, so one mass stands for them only roughly.", "With so narrow a calculated gap, ε∞ and a light band's mass can be far off, and the polarons' values with them."]}, "run_times": {"this_property": ["r²SCAN DFPT Γ-point phonons, permittivity and Born charges with their ground state (12 atoms, 81 k-points, further k-points of its own for the field's response): 2.7 min on 16 vCPUs (AMD EPYC).", "r²SCAN single point with band energies, 3 runs (12 atoms, 48 k-points): from 16 s (bands at 7 k-points) to 40 s (bands at 56 k-points) on 4 vCPUs (AMD EPYC), summing to 92 s.", "Together these used 49 vCPU-minutes."]}}